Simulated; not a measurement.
{"formula": "ScCo4P2", "space_group": "P4_2/mnm", "property": "optical response and colour of a metal", "method": {"name": "r²SCAN", "program": "dft", "known_error": "In our tests on 21 metals, its reflectance near 633 nm missed the measured one by 4 percentage points in the median, but by 19 to 28 in copper, TiN and AuAl₂, and in an earlier test by 38 in VN."}, "notes": ["The spectrum is that of independent particles, without local fields or spin–orbit coupling. The free electrons' damping isn't calculated, but taken as 0.1 eV. The transitions between bands are smeared by 0.1 eV, and their lifetimes, which would smooth peaks and dips, are left out.", "A reflectance is a flat surface's at normal incidence, and the colour is that of its mirror reflection in daylight. They and ε are means over polarisations. The film is free-standing and has that mean ε, and the sunlight is AM1.5G. The sphere is far smaller than the wavelength, and a value for a range is a mean over photon energy.", "These are the figures of the magnetic order that is given, and can change much with that order. The plasma energy and colour can be far off if the moments are false.", "The lowest plasmon is taken as the first energy at which ε₁ rises through zero with an ε₂ under 2, or under 5 if that zero is sharp. The strongest peak of energy loss can lie far higher. Over 8 eV ε₁ often grazes zero, so the plasmon can be many eV wide, and another zero could have counted. Its energy hasn't been tested against measurement.", "The remaining notes are on the crystal's structure and ground state.", "r²SCAN puts the magnetic metals Cr, Fe and Co too low in energy beside many of their compounds, so one that has been made can seem unstable, most of all where that element is among its competing phases.", "r²SCAN can give a metal moments that are too large, or that the real one lacks, and can choose the wrong order."], "caution": "The crystal's structure or ground state is in some doubt; see the notes after the results.", "structure": {"cell": {"a": 6.864, "c": 3.531}, "sites": [["Sc", "2a", 0, 0, 0], ["Co", "8i", 0.1632, 0.5786, 0], ["P", "4f", 0.2767, 0.2767, 0]], "relaxed_in": "r²SCAN", "starting_structure": "a calculated one, made by putting other elements into a structure from the Materials Project or the Crystallography Open Database and relaxing it with the learned potential PET-OMat"}, "values": {"unscreened_plasma_energy_of_free_electrons_eV": 2.23, "least_unscreened_plasma_energy_over_polarisations_eV": 1.78, "polarisation_of_plasmon_and_onset": "along c", "lowest_plasmon_eV": 19.77, "interband_onset_eV": null, "reflectance_percent": {"450 nm": 49, "550 nm": 52, "633 nm": 58, "650 nm": 59}, "permittivity_at_633_nm": {"ε1": -3.4, "ε2": 20}, "interband_ε2": {"0.5 eV": 51, "0.75 eV": 47, "1 eV": 43, "1.25 eV": 43, "1.5 eV": 32, "2 eV": 20, "3 eV": 14, "5 eV": 7.4}, "plasmonic_quality_−ε1/ε2_at_633_nm": 0.16, "colour_CIELAB": {"L*": 78, "a*": 2, "b*": 4, "C*": 4}, "sunlight_absorbed_by_an_opaque_piece_percent": 42, "daylight_through_a_10_nm_film_percent": 25, "width_of_hyperbolic_range_eV": 0.0, "absorption_of_a_small_sphere_in_water_um2_per_um3": {"400 to 700 nm": 16, "700 to 1350 nm": 3.9}, "mean_interband_ε2_from_800_to_2500_nm": 43}, "ground_state": {"method": "r²SCAN", "program": "dft", "energy_above_hull_meV_per_atom": 49, "magnetic_order": "antiferromagnetic"}, "notes_on_the_results": {"notes": ["The free electrons' plasma energy is 2.23 eV (1.8 across c and 2.9 along c). The plasmon is given for light polarised along c, where the crystal conducts best. That polarisation's ε₁ first rises through zero at 0.49 eV, but with an ε₂ of 66 that is too damped to count as a plasmon. The lowest zero that is sharp, or has little loss, is the plasmon at 19.77 eV.", "For light polarised along c, the ε₂ of the transitions between bands is already over 1 at 0.3 eV, the lowest energy that is looked at, so no onset is given. A clear window, in which it stays under 1 just above the plasmon, is looked for only where the plasmon lies under 5 eV.", "The absorption of a small sphere of it in water has no strong, clear peak between 0.5 and 5 eV, but rises to 56 μm² per μm³ by 5 eV. The sphere's plasmon needs ε₁ near −3.5 and a small ε₂.", "From 6.33 eV to 7.01 eV, ε₁ is negative for one polarisation and positive for another, and that is the widest of several such stretches. But to count as hyperbolic it has to be larger in size than ε₂ in both, and no such range is 0.05 eV wide. Within that stretch it comes nearest at 6.80 eV, where ε is 0.95 + 6.1i across c and −0.83 + 6.1i along c.", "The remaining notes are on the crystal's structure and ground state.", "Against the structure on which the magnetic orders were first compared, the lowest one's relaxation strains the crystal by up to 1.8% and shifts atoms by up to 0.05 Å."]}, "run_times": {"this_property": ["r²SCAN single point with independent-particle optics (14 atoms, 504 k-points, 252-point k-mesh for the optics, 194 bands, k·p interpolation between the k-points, spin-polarised): 77 s on 16 vCPUs (AMD EPYC)."]}}